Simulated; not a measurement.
{"formula": "SrAu2F12", "space_group": "P-4m2", "property": "piezoelectric response", "method": {"name": "r²SCAN+rVV10, from the Berry phases and stresses of strained cells, the Born charges and the vibrations at Γ, at 0 K, with the response to a field in r²SCAN", "program": "dft", "known_error": "In our tests of r²SCAN on three crystals like wurtzite, d₃₃ was 2 to 20% from the measured one, and a soft crystal's coefficients, or those whose electrons' and atoms' parts largely cancel, can be much further off."}, "notes": ["The values leave out spin–orbit coupling.", "The remaining notes are on the crystal's structure and ground state.", "In our tests on compounds of Rh, Ir, Pd, Pt or Au with oxygen or a halogen, the gap in r²SCAN+rVV10 was typically 30 to 50% narrower than HSE06's, which may itself be too wide.", "With spin–orbit coupling a gap in r²SCAN+rVV10 is usually too narrow, so it needn't be nearer the real one than the gap without."], "structure": {"cell": {"a": 6.08, "c": 6.505}, "sites": [["Sr", "1a", 0, 0, 0], ["Au", "2g", 0, 0.5, 0.2587], ["F", "2g", 0, 0.5, 0.549], ["F", "2g", 0, 0.5, 0.9637], ["F", "8l", 0.2087, 0.2647, 0.2491]], "relaxed_in": "r²SCAN+rVV10", "starting_structure": "a guess, made by putting other elements into another crystal's structure, and relaxing or resizing it with learned potentials"}, "values": {"largest_longitudinal_e_C_per_m2": null, "largest_longitudinal_d_pC_per_N": null, "largest_shear_d_pC_per_N": null, "size_of_hydrostatic_d_pC_per_N": null, "largest_longitudinal_g_mV_m_per_N": null, "largest_thickness_coupling_k2_percent": null, "largest_shear_thickness_coupling_k2_percent": null, "largest_clamped_film_e31f_C_per_m2": null, "largest_harvesting_figure_GPa": null, "e_C_per_m2": null, "d_pC_per_N": null}, "ground_state": {"method": "r²SCAN+rVV10", "program": "dft", "energy_above_hull_meV_per_atom": 0, "magnetic_order": "none"}, "notes_on_the_results": {"notes": ["No reliable coefficients were found. A vibration at Γ is imaginary, at 56i cm⁻¹, so in r²SCAN+rVV10 the crystal would distort, unless zero-point motion or heat holds it. The response to a strain is given only at a minimum. That vibration's kinetic energy is 81% F and 17% Sr. Moving the atoms along the vibration at 56i cm⁻¹ would lower the space group to Pm or C2, or further, depending on how its components are combined."]}, "run_times": {"this_property": ["r²SCAN+rVV10 finite-difference Γ-point phonons with their ground state (15 atoms, 64 k-points): 52 s on 16 vCPUs (AMD EPYC).", "r²SCAN DFPT permittivity and Born charges with their ground state (15 atoms, 64 k-points, further k-points of its own for the field's response): 25 s on 16 vCPUs (AMD EPYC).", "Together these used 21 vCPU-minutes."]}}